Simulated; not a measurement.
{"formula": "CsPb3Cl7", "space_group": "C2/m", "property": "refractive index and optical absorption", "method": {"name": "r²SCAN+rVV10 by independent particles, moved to HSE06's gap, without excitons, local fields, phonons or spin–orbit coupling", "program": "dft", "known_error": "In our tests on 54 crystals with direct gaps over 1.2 eV, it missed the refractive index measured below the gap by 3% on average, while Abbe numbers were about a quarter too high, and absorption near the edge was often only half the measured."}, "notes": ["If p, d or f levels of Pb form a band edge, spin–orbit coupling mixes them, which can brighten a weak or forbidden transition, though not one that parity forbids, and can shrink the spread between polarisations.", "The onsets share the error of HSE06's gap. In our tests on ten halides of Tl or Pb, HSE06 without spin–orbit coupling missed the measured gap by 0.3 eV on average, either way.", "In our tests on five halides of Tl or Pb, HSE06's gap with the coupling was 0.4 to 1.0 eV narrower than the measured one.", "Coordinates of k are in the reciprocal axes of the conventional cell.", "The remaining notes are on the crystal's structure and ground state.", "Without spin–orbit coupling, the gap in r²SCAN+rVV10 of a halide of Tl or Pb is typically about 10% too narrow.", "With spin–orbit coupling a gap in r²SCAN+rVV10 is usually too narrow, so it needn't be nearer the real one than the gap without."], "caution": "Some of these results are doubtful; see the notes after them.", "structure": {"cell": {"a": 8.958, "b": 10.539, "c": 7.189, "beta": 104.72}, "sites": [["Cs", "2a", 0, 0, 0], ["Pb", "2b", 0, 0.5, 0], ["Pb", "4h", 0, 0.2705, 0.5], ["Cl", "2c", 0, 0, 0.5], ["Cl", "4i", 0.3496, 0, 0.3043], ["Cl", "8j", 0.185, 0.2981, 0.2206]], "relaxed_in": "r²SCAN+rVV10", "starting_structure": "a calculated one from the Alexandria database"}, "values": {"refractive_index_at_long_wavelengths": 2.04, "electronic_permittivity": 4.14, "refractive_index_at_589_nm": 2.11, "refractive_index_at_589_nm_by_polarisation": {"at 35° from a": 2.07, "at 50° from c": 2.09, "along b": 2.16}, "birefringence_at_long_wavelengths": 0.075, "birefringence_at_589_nm": 0.094, "abbe_number": 20, "onset_of_direct_absorption_at_1_per_μm_eV": 4.21, "onset_above_band_gap_eV": 0.22, "onset_of_direct_absorption_at_10_per_μm_eV": 4.36, "direct_absorption_at_589_nm_per_μm": 0, "efficiency_of_an_ideal_solar_cell_0.5_μm_thick_by_direct_absorption_percent": 0.0}, "ground_state": {"method": "r²SCAN+rVV10", "program": "dft", "energy_above_hull_meV_per_atom": 54, "magnetic_order": "none"}, "notes_on_the_results": {"notes": ["Every transition is moved up by 0.56 eV, which makes the least direct gap 4.19 eV, as in HSE06. The band gap in HSE06 is 3.99 eV, and without phonons nothing is absorbed between the two.", "The transition across r²SCAN+rVV10's least direct gap, at the zone-boundary point k = (0.5, 0.5, 0), is weak: its Kane energy 2|p|²/m is 0.96 eV, as a mean over polarisations. The first transition at that point whose mean Kane energy is 1 eV or more lies 0.21 eV higher.", "Some polarisation reaches 1 per μm at 4.19 eV, and at 4.35 eV all of them do, a spread of 0.16 eV. The first polarisation lies along b and the last at 32° from c, 90° apart.", "Up to 11 eV, the mean ε₂, smoothed by 0.1 eV, has a peak of 7.8 at 5.9 eV.", "Spin–orbit coupling, which is left out, narrows the least direct gap by 0.59 eV, and may move the onsets by as much."]}, "run_times": {"this_property": ["HSE06 single point with band energies (11 atoms, 18 k-points, bands at 8 k-points): 15 s on 16 vCPUs (Intel Xeon).", "r²SCAN+rVV10 single point with independent-particle optics (11 atoms, 60 k-points, 108 bands, k·p interpolation between the k-points): 35 s on 4 vCPUs (AMD EPYC).", "r²SCAN+rVV10 single point with independent-particle optics (11 atoms, 60 k-points, 1 k-point for the optics, 29 empty bands): 20 s on 4 vCPUs (AMD EPYC).", "Together these used 7.7 vCPU-minutes."]}}